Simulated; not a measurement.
{"formula": "AgRhS2", "space_group": "P3m1", "property": "relaxed structure and formation energy", "method": {"name": "r²SCAN", "program": "dft", "known_error": "On compounds other than oxides and halides in our tests, it missed measured formation enthalpies by 0.06 eV per atom and volumes by 1.6% on average. Its competing phases and elements may have used any of our builds. Put on one zero, their energies agreed within 0.13 meV per atom in nine of ten, but about one magnetic run in fifty ended in another state."}, "notes": ["A learned potential took the relaxation's first steps, and DFT finished it. No distortion of lower symmetry was looked for, except any that an order of spins or orbitals brings, so the crystal may be unstable against one.", "The hull is built from a list of measured and predicted phases of these elements, in the same method. Most of those were relaxed by a learned potential and then loosely by DFT, which in a few left the potential's cell as it was.", "In our tests the cohesive energies of 22 transition metals missed by 0.4 eV per atom on average, and a compound carries its elements' errors in proportion.", "A label such as S1 counts that element's sites, in the structure's order.", "The formation energy is relative to fcc Ag, fcc Rh and orthorhombic S₈.", "r²SCAN puts Cu's and Ag's filled d levels too high, so such a compound's gap is typically 0.6 to 1.1 eV too narrow, and can close."], "structure": {"cell": {"a": 3.504, "c": 6.822}, "sites": [["Ag", "1a", 0, 0, 0], ["Rh", "1b", "1/3", "2/3", 0.4711], ["S", "1a", 0, 0, 0.644], ["S", "1c", "2/3", "1/3", 0.275]], "relaxed_in": "r²SCAN", "before_relaxation": {"source": "a calculated one from the Alexandria database", "space_group": "P3m1", "cell": {"a": 3.526, "c": 6.87}, "sites": [["Ag", "1a", 0, 0, 0], ["Rh", "1b", "1/3", "2/3", 0.4725], ["S", "1a", 0, 0, 0.6435], ["S", "1c", "2/3", "1/3", 0.2767]]}}, "values": {"formation_energy_eV_per_atom": -0.406, "energy_above_hull_meV_per_atom": 60, "cohesive_energy_eV_per_atom": 3.96, "band_gap_eV": 0.81, "gap_is_direct": false, "least_direct_gap_eV": 1.04, "density_g_per_cm3": 6.29, "volume_Å3_per_atom": 18.13, "magnetic_order": "none", "dimensions_of_bonding": 3, "is_polar": true, "nearest_neighbours_Å": {"Rh–S": 2.34, "Ag–S": 2.43}, "neighbours": {"Ag": "4 S (1 at 2.43 and 3 at 2.76 Å) [AgS₄, with angles of 79 and 133°]", "Rh": "6 S (3 at 2.34 and 3 at 2.43 Å) [RhS₆ octahedron, angles 85 to 97°]", "S1": "3 Rh at 2.34 Å and 1 Ag at 2.43 Å", "S2": "3 Rh at 2.43 Å and 3 Ag at 2.76 Å"}, "shortest_distances_of_other_pairs_Å": {"Ag–Ag": 3.5, "Rh–Rh": 3.5, "Ag–Rh": 3.8}, "lowest_mixture_of_other_formulas": [{"formula": "Rh2S3", "space_group": "Pbcn", "share_of_atoms": 0.625, "formation_energy_eV_per_atom": -0.626, "structure_is_from": "the Materials Project"}, {"formula": "Ag2S", "space_group": "Cmcm", "share_of_atoms": 0.375, "formation_energy_eV_per_atom": -0.125, "structure_is_from": "the Materials Project"}], "energy_above_that_mixture_meV_per_atom": 32}, "notes_on_the_results": {"notes": ["Through its 4 S, Ag shares edges with 3 Rh, and corners with 6 Ag (Ag–S–Ag 79°) and 6 Rh. Through its 6 S, Rh shares edges with 3 Ag and 6 Rh, and corners with 6 Ag.", "The crystal lies 60 meV per atom above another structure of this formula, one from OQMD in space group P2_1/m. That structure has a formation energy of −0.466 eV per atom and 19.3 Å³ per atom, and is listed with 8 atoms in its primitive cell. On its own mesh of k-points, that structure's gap is 1.0 eV in r²SCAN.", "No moments survive from a start with parallel spins.", "The band gap is indirect, from a point near k = (0.13, 0.11, 0.5) to a point near k = (0.29, 0, 0.33). The least direct gap lies at a point near k = (0.26, 0.03, 0.35). Here k is in the reciprocal axes of the conventional cell."]}, "run_times": {"relaxation_and_ground_state": ["The learned potential PET-MAD, first guess at the structure, which DFT may not use (4 atoms): 8 s on 4 vCPUs (AMD EPYC).", "r²SCAN single point, 2 runs (4 atoms): 5 s (576 k-points) and 10 s (196 k-points, spin-polarised) on 4 vCPUs (Intel Xeon).", "r²SCAN relaxation (4 atoms, 320 k-points, 6 steps): 11 s on 4 vCPUs (Intel Xeon).", "r²SCAN single point with band energies, 3 runs (4 atoms, 375 k-points): from 6 s (bands at 27 k-points) to 10 s (bands at 36 k-points) on 4 vCPUs (Intel Xeon), summing to 26 s.", "Together these used 4.0 vCPU-minutes."]}}